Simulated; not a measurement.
{"material": "amorphous P₂Si₂O₉ on Si", "family": "amorphous insulators on silicon, germanium and other cubic channels", "design": {"channel": "Si", "host": "P", "guest": "Si", "share": 0.5, "nitrogen": 0}, "what": "one cell of amorphous P₂Si₂O₉", "formula": "O81P18Si18", "method": "Quenched from the melt with the learned potential PET-MAD, which also gave the vibrations, and relaxed with its cell in r²SCAN (our DFT code). The gap with vibrations is from one snapshot, so its difference from the gap at rest is noisy. A gap is at Γ. It passes over one filled level for every 20 anions, and up to as many empty ones that are spread over fewer than ten atoms. The optical permittivity is from r²SCAN in VASP.", "check_against_measurements": {"summary": "This method failed its check, against internal photoemission from one group on 12 channels and photoemission from seven groups on silicon. Between channels, a change in the insulator's conduction edge over the channel's valence edge was 0.68 eV off (root mean square), where 0.5 was allowed and predicting no change gives 0.70. A change of insulator was 0.69 eV off for electrons, against 0.64, and 0.87 for holes, against 0.92. Without silica, both were about twice as far off as predicting no change. Against internal photoemission, the conduction edges of insulators other than silica lay 0.5 eV too low on silicon, on average, and 0.5 eV too high on germanium. Barriers for holes were 0.7 eV too high on average, and Al₂O₃'s and HfO₂'s on silicon 0.9 to 2.3 eV too high. Nine of the alloy channels weren't compared, SiGe among them. The channel's gap, which the barrier for electrons subtracts, is unchecked, as are the density, the permittivity and the bonds.", "properties": {}}, "caveats": ["By our own rule, a cell is partly crystallised if its cations' strongest Bragg peak is over half a perfect crystal's. Glassy ones have 0.15 to 0.4 of it, and some lie between.", "The hybrid's gaps of these glasses can miss those of real films by about 2 eV either way. Silica's is 9.9 eV against a measured 8.9 (Afanas'ev and Stesmans, 2000)."], "quench_ps": 13.8, "partly_crystallised": false, "density_g_cm3": 1.999, "optical_permittivity_zz": 2.011, "gap_ev": {"r2scan": 5.475, "hse06": 6.594, "dielectric_dependent_pbe0": 9.942, "dielectric_dependent_pbe0_with_vibrations": 9.444}, "cations": {"P": {"anions_around": 4.0, "median_bond_angstrom": 1.57}, "Si": {"anions_around": 4.0, "median_bond_angstrom": 1.617}}, "largest_force_left_ev_angstrom": 0.073, "structure_from_learned_potential": {"lattice_angstrom": [[12.641, 0.0, 0.0], [0.0, 12.641, 0.0], [0.0, 0.0, 12.641]], "sites_fractional": [["O", 0.819, 0.8521, 0.8366], ["P", 0.4013, 0.2531, 0.3093], ["O", 0.0886, 0.3126, 0.2283], ["O", 0.0522, 0.0674, 0.7366], ["Si", 0.0814, 0.0085, 0.8475], ["O", 0.802, 0.2789, 0.3869], ["O", 0.958, 0.4972, 0.6525], ["O", 0.3592, 0.1875, 0.3939], ["Si", 0.3555, 0.9685, 0.0412], ["O", 0.1615, 0.9897, 0.4371], ["O", 0.3055, 0.2852, 0.2289], ["P", 0.9532, 0.9166, 0.2695], ["O", 0.1276, 0.6744, 0.6568], ["Si", 0.0158, 0.3933, 0.6034], ["O", 0.1621, 0.7822, 0.4815], ["O", 0.8005, 0.6401, 0.3143], ["P", 0.0213, 0.3255, 0.8356], ["Si", 0.6176, 0.1034, 0.1912], ["O", 0.5038, 0.1143, 0.2352], ["O", 0.4826, 0.7952, 0.279], ["O", 0.1129, 0.3761, 0.9054], ["O", 0.3105, 0.8767, 0.9645], ["O", 0.6195, 0.8894, 0.8394], ["O", 0.0494, 0.8539, 0.2575], ["O", 0.1186, 0.4114, 0.5261], ["Si", 0.9444, 0.5252, 0.7776], ["O", 0.6767, 0.6531, 0.6898], ["O", 0.2885, 0.9074, 0.5864], ["Si", 0.1639, 0.1172, 0.0559], ["O", 0.0774, 0.9191, 0.6104], ["O", 0.5107, 0.4231, 0.9168], ["Si", 0.2043, 0.366, 0.2288], ["O", 0.6106, 0.3306, 0.7762], ["O", 0.5757, 0.1563, 0.8661], ["O", 0.7378, 0.6308, 0.5032], ["O", 0.5605, 0.6077, 0.3073], ["O", 0.889, 0.9807, 0.6543], ["P", 0.7972, 0.2536, 0.2596], ["Si", 0.3579, 0.8146, 0.6418], ["O", 0.201, 0.4245, 0.1118], ["O", 0.4264, 0.2691, 0.8082], ["O", 0.7284, 0.8746, 0.0087], ["Si", 0.0545, 0.0585, 0.4252], ["Si", 0.0952, 0.6938, 0.7789], ["O", 0.1932, 0.5786, 0.4705], ["P", 0.4562, 0.792, 0.1553], ["P", 0.6797, 0.8651, 0.1195], ["O", 0.7737, 0.3452, 0.195], ["O", 0.8485, 0.7435, 0.6349], ["O", 0.9339, 0.7639, 0.9775], ["O", 0.1189, 0.0766, 0.9451], ["O", 0.665, 0.5079, 0.8424], ["P", 0.554, 0.7152, 0.3445], ["O", 0.8579, 0.8298, 0.3397], ["O", 0.264, 0.0431, 0.0866], ["Si", 0.1751, 0.901, 0.5263], ["P", 0.7759, 0.7589, 0.2954], ["O", 0.0758, 0.1621, 0.3575], ["O", 0.6656, 0.7811, 0.3446], ["O", 0.9853, 0.2225, 0.8708], ["O", 0.034, 0.4956, 0.3625], ["P", 0.998, 0.0124, 0.6378], ["P", 0.838, 0.5946, 0.4318], ["O", 0.5584, 0.9386, 0.4672], ["P", 0.814, 0.3626, 0.478], ["Si", 0.2582, 0.8406, 0.8544], ["O", 0.9992, 0.782, 0.7856], ["O", 0.8221, 0.4741, 0.4122], ["O", 0.4998, 0.4965, 0.7267], ["O", 0.7551, 0.7793, 0.1741], ["O", 0.8856, 0.9597, 0.1854], ["O", 0.6952, 0.71, 0.8944], ["O", 0.0484, 0.5835, 0.8207], ["O", 0.9079, 0.2012, 0.2403], ["Si", 0.2015, 0.3578, 0.0006], ["P", 0.1326, 0.4816, 0.4202], ["O", 0.4885, 0.3273, 0.2974], ["O", 0.9585, 0.9932, 0.3699], ["O", 0.1901, 0.7313, 0.8558], ["O", 0.3107, 0.3863, 0.9418], ["O", 0.4044, 0.6988, 0.1151], ["Si", 0.1978, 0.6804, 0.5494], ["O", 0.2031, 0.2357, 0.0333], ["P", 0.5378, 0.2244, 0.7681], ["P", 0.7438, 0.7117, 0.6027], ["O", 0.9289, 0.3392, 0.5225], ["P", 0.9369, 0.8283, 0.8823], ["O", 0.6256, 0.1264, 0.0638], ["P", 0.558, 0.842, 0.5277], ["O", 0.9792, 0.943, 0.8918], ["O", 0.6716, 0.8073, 0.5682], ["O", 0.8433, 0.5955, 0.8037], ["O", 0.0174, 0.094, 0.5449], ["Si", 0.0362, 0.1984, 0.2419], ["O", 0.4498, 0.0349, 0.9866], ["O", 0.3496, 0.8235, 0.7679], ["Si", 0.7198, 0.6169, 0.8066], ["O", 0.178, 0.9316, 0.8158], ["O", 0.7192, 0.157, 0.2535], ["O", 0.5204, 0.737, 0.4608], ["O", 0.9333, 0.4135, 0.8413], ["O", 0.4541, 0.2426, 0.0107], ["O", 0.407, 0.9023, 0.1418], ["O", 0.2187, 0.4322, 0.343], ["P", 0.5642, 0.4445, 0.8062], ["O", 0.5411, 0.1733, 0.6664], ["O", 0.0784, 0.1192, 0.1505], ["P", 0.7074, 0.8339, 0.8868], ["O", 0.0564, 0.33, 0.7118], ["O", 0.7328, 0.3676, 0.5587], ["O", 0.9361, 0.6398, 0.4679], ["Si", 0.421, 0.3301, 0.924], ["O", 0.4851, 0.829, 0.6241], ["O", 0.5747, 0.8023, 0.1028], ["Si", 0.5261, 0.1383, 0.9851], ["O", 0.3183, 0.703, 0.5913], ["O", 0.6628, 0.9644, 0.1815]]}, "structure_after_r2scan": {"lattice_angstrom": [[12.247, 0.164, -0.314], [0.164, 13.281, -0.565], [-0.314, -0.565, 12.083]], "sites_fractional": [["O", 0.8313, 0.8744, 0.83], ["P", 0.4615, 0.2034, 0.3402], ["O", 0.1452, 0.2224, 0.3054], ["O", 0.0443, 0.0698, 0.6909], ["Si", 0.0939, 0.0268, 0.8063], ["O", 0.8487, 0.2736, 0.4099], ["O", 0.9683, 0.5088, 0.6992], ["O", 0.4138, 0.1181, 0.3879], ["Si", 0.3826, 0.0042, 0.0202], ["O", 0.0968, 0.9278, 0.3859], ["O", 0.358, 0.2606, 0.2719], ["P", 0.8861, 0.8255, 0.2532], ["O", 0.1387, 0.6694, 0.6643], ["Si", 0.0306, 0.4036, 0.6607], ["O", 0.1156, 0.7459, 0.47], ["O", 0.7986, 0.5721, 0.3206], ["P", 0.0277, 0.3646, 0.9], ["Si", 0.6489, 0.1343, 0.1856], ["O", 0.5294, 0.1505, 0.2275], ["O", 0.4694, 0.7812, 0.2191], ["O", 0.1265, 0.4021, 0.9791], ["O", 0.3537, 0.9235, 0.9182], ["O", 0.6262, 0.9012, 0.7909], ["O", 0.9886, 0.777, 0.2249], ["O", 0.1375, 0.4165, 0.5893], ["Si", 0.9641, 0.5582, 0.827], ["O", 0.6845, 0.6346, 0.7038], ["O", 0.2406, 0.8955, 0.547], ["Si", 0.1812, 0.1372, 0.0254], ["O", 0.0255, 0.9042, 0.58], ["O", 0.5198, 0.475, 0.9783], ["Si", 0.2391, 0.3063, 0.2974], ["O", 0.593, 0.3869, 0.8071], ["O", 0.5648, 0.2111, 0.8619], ["O", 0.7246, 0.6116, 0.5041], ["O", 0.4382, 0.5897, 0.2215], ["O", 0.8527, 0.0003, 0.6467], ["P", 0.8229, 0.2759, 0.2786], ["Si", 0.3406, 0.8236, 0.5865], ["O", 0.1952, 0.373, 0.1951], ["O", 0.4103, 0.3367, 0.8578], ["O", 0.7126, 0.9298, 0.9859], ["Si", 0.9897, 0.9988, 0.3725], ["Si", 0.1147, 0.7131, 0.789], ["O", 0.1881, 0.554, 0.4795], ["P", 0.4904, 0.8209, 0.1031], ["P", 0.7082, 0.9123, 0.1096], ["O", 0.7684, 0.3656, 0.2413], ["O", 0.7969, 0.7685, 0.6253], ["O", 0.9679, 0.8309, 0.987], ["O", 0.1416, 0.1105, 0.897], ["O", 0.6688, 0.5507, 0.8883], ["P", 0.5008, 0.6747, 0.2686], ["O", 0.797, 0.7572, 0.2988], ["O", 0.271, 0.0538, 0.0665], ["Si", 0.121, 0.8667, 0.4939], ["P", 0.754, 0.6512, 0.2398], ["O", 0.0011, 0.0745, 0.2806], ["O", 0.6289, 0.6621, 0.2626], ["O", 0.9756, 0.2746, 0.929], ["O", 0.0401, 0.4311, 0.3984], ["P", 0.9608, 0.008, 0.6064], ["P", 0.8345, 0.5683, 0.449], ["O", 0.6226, 0.8521, 0.4149], ["P", 0.8307, 0.3487, 0.5166], ["Si", 0.2832, 0.8686, 0.8174], ["O", 0.0106, 0.795, 0.782], ["O", 0.8297, 0.4545, 0.4633], ["O", 0.4783, 0.5526, 0.7918], ["O", 0.779, 0.6312, 0.1244], ["O", 0.8188, 0.8674, 0.1459], ["O", 0.7009, 0.7529, 0.8962], ["O", 0.0732, 0.6227, 0.8562], ["O", 0.9366, 0.25, 0.2288], ["Si", 0.2207, 0.361, 0.0657], ["P", 0.1428, 0.4444, 0.464], ["O", 0.5353, 0.2813, 0.3907], ["O", 0.8859, 0.9223, 0.336], ["O", 0.2198, 0.7697, 0.8487], ["O", 0.3263, 0.4246, 0.0437], ["O", 0.4645, 0.754, 0.0051], ["Si", 0.185, 0.6663, 0.5414], ["O", 0.2426, 0.2429, 0.0283], ["P", 0.5097, 0.2927, 0.7863], ["P", 0.7104, 0.6963, 0.6047], ["O", 0.945, 0.3363, 0.5804], ["P", 0.9556, 0.8641, 0.8759], ["O", 0.6521, 0.1596, 0.0575], ["P", 0.5455, 0.7978, 0.4724], ["O", 0.9955, 0.9724, 0.8632], ["O", 0.5913, 0.7378, 0.5733], ["O", 0.8567, 0.6276, 0.8434], ["O", 0.966, 0.0593, 0.493], ["Si", 0.044, 0.1744, 0.2311], ["O", 0.4624, 0.0889, 0.986], ["O", 0.3638, 0.8411, 0.718], ["Si", 0.7272, 0.6405, 0.8342], ["O", 0.1885, 0.9454, 0.775], ["O", 0.7573, 0.1749, 0.2563], ["O", 0.4873, 0.7062, 0.3954], ["O", 0.955, 0.4643, 0.9033], ["O", 0.4889, 0.2895, 0.0485], ["O", 0.4468, 0.9323, 0.1122], ["O", 0.2404, 0.3797, 0.4153], ["P", 0.556, 0.4972, 0.8594], ["O", 0.4832, 0.2573, 0.6726], ["O", 0.0804, 0.1435, 0.1063], ["P", 0.7117, 0.8635, 0.8635], ["O", 0.0712, 0.3548, 0.7762], ["O", 0.7381, 0.3367, 0.5827], ["O", 0.933, 0.6211, 0.4868], ["Si", 0.435, 0.3834, 0.9881], ["O", 0.447, 0.8553, 0.5231], ["O", 0.6229, 0.8323, 0.1234], ["Si", 0.5402, 0.1864, 0.9882], ["O", 0.3098, 0.7069, 0.5521], ["O", 0.6808, 0.0087, 0.1774]]}, "run_times": ["r²SCAN and HSE06 on the channel's crystal in our DFT code (8 atoms): 26 s on 16 vCPUs (Intel Xeon).", "melt, quench and vibrations of the glass with PET-MAD, 6 runs (117 atoms): 1,514 to 3,008 s each on 4 vCPUs (AMD EPYC, Intel Xeon).", "r²SCAN relaxation of the glass in our DFT code, 6 runs (117 atoms): 183 to 1,057 s each on 16 vCPUs (AMD EPYC).", "levels of the glass in our DFT code, once with HSE06 and twice with dielectric-dependent PBE0, 6 runs (117 atoms): 254 to 480 s each on 16 vCPUs (AMD EPYC).", "melt and quench of the insulator on the channel with PET-MAD, 10 runs (234 atoms): 534 to 1,705 s each on 16 vCPUs (AMD EPYC, Intel Xeon).", "r²SCAN relaxation of the stack in our DFT code, 10 runs (234 atoms): 142 to 452 s each on 16 vCPUs (AMD EPYC, Intel Xeon)."]}